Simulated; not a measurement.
{"material": "amorphous Si₅₉B₃₁Ti₁₀ oxide", "family": "silicate glasses and oxynitrides", "design": {"base": "Si", "second": "Ti", "second_percent": 10, "third": "B", "third_percent": 31, "fourth": null, "fourth_percent": 0, "nitrogen": 0}, "nominal_atomic_percent": {"B": 10.9, "O": 64.85, "Si": 20.74, "Ti": 3.51}, "method": "One cell of this glass, which learned potentials quenched from the melt and DFT then relaxed. One cell's values scatter about the glass's. Springs kept the hot anions from pairing. So fast a quench leaves more disorder than a real glass has, and the composition may really crystallise or unmix. VASP then calculated the cells in r²SCAN+rVV10 at one k-point, without spin. A learned potential proposes how the ions follow a strain or a field, and directions in which it slides are pinned. That can leave one cell's modulus a fifth too high. The moduli are Voigt's averages, an upper bound. Neighbours are counted within 1.32 times the cation's usual distance to its three nearest anions, and their means are over the cations. The mean bond length averages each kind of bond's median. The formation energy is from the elements' crystals and molecules, with no correction. The electrons' responses are plain r²SCAN's. The spectrum is of independent electrons on a finer mesh, with the empty bands raised by HSE06's shift. Tauc's line is fitted where α is 30,000 to 100,000 per cm, and no gap is given where it ends well below the cells' lowest transitions. The index is at 633 nm, from ε∞ in a finite field, with that spectrum's dispersion.", "check_against_measurements": {"summary": "Against measurements on dense films and bulk glasses of oxides and oxynitrides, this method's mean error, and its root-mean-square error in a change, were: density 1% low and 5% (45 cases); Young's modulus 18% low and 21% (29 cases); index 1% high and 3% (34 cases); dielectric constant κ 3% low and 37% (76 cases); Tauc gap 13% low and 23% (31 cases, and 1 with no value). Over amorphous materials of all sorts, they were 1% high and 2% for 50 bond lengths, and 1% high and 13% for 53 coordination numbers. No formation energy or thermal conductivity was compared.", "properties": {"density": {"bar": "met", "least_change_taken_as_resolved": "12%"}, "Young's modulus": {"bar": "missed, with an error in a change of 21% (23% among films), against a bar of 11% and 64% for predicting no change", "least_change_taken_as_resolved": "26%"}, "refractive index": {"bar": "missed, with an error in a change of 4.1% among films, against a bar of 3.5% and 19% for predicting no change", "least_change_taken_as_resolved": "7%"}, "dielectric constant κ": {"bar": "missed, with an error in a change of 37% (45% among films), against a bar of 15% and 90% for predicting no change", "least_change_taken_as_resolved": "57%"}, "Tauc gap": {"bar": "missed, with an error in a change of 23%, against a bar of 9% and 39% for predicting no change", "least_change_taken_as_resolved": "26%"}, "mean bond length": {"bar": "missed, with an error in a change of 2.7% among films, against a bar of 2% and 22% for predicting no change", "least_change_taken_as_resolved": "4%"}, "mean coordination number": {"bar": "missed, with an error in a change of 13% (15% among films), against a bar of 10% and 69% for predicting no change", "least_change_taken_as_resolved": "17%"}}}, "atoms_in_the_cell": {"B": 10, "O": 65, "Si": 21, "Ti": 4}, "density_g_per_cm3": 1.983, "youngs_modulus_gpa": 40.947, "mean_coordination": 3.714, "mean_bond_length_angstrom": 1.587, "formation_energy_ev_per_atom": -2.876, "bulk_modulus_gpa": 22.796, "shear_modulus_gpa": 17.053, "failures": [], "structure_from_the_learned_potential": {"cubic_cell_side_angstrom": 11.655, "positions_angstrom": {"B": [[3.318, 0.936, 4.294], [1.43, 7.536, 5.232], [5.642, 8.084, 1.396], [9.115, 4.426, 11.279], [8.633, 6.534, 10.21], [7.604, 2.468, 0.298], [0.797, 9.819, 5.572], [2.248, 8.695, 7.109], [7.168, 10.237, 6.475], [9.411, 5.273, 6.176]], "O": [[9.608, 9.066, 3.979], [2.567, 2.826, 1.009], [10.145, 4.17, 6.566], [1.723, 5.274, 0.784], [3.897, 11.323, 7.457], [2.393, 9.966, 0.229], [6.797, 8.511, 0.812], [10.434, 4.788, 11.393], [0.058, 1.229, 3.363], [2.128, 1.322, 4.828], [5.734, 7.164, 2.411], [5.484, 5.25, 6.886], [1.578, 0.752, 11.444], [9.453, 1.977, 2.484], [9.339, 9.07, 0.13], [4.778, 10.191, 9.603], [3.718, 11.275, 4.46], [5.933, 9.74, 6.064], [8.344, 6.764, 3.157], [0.087, 3.308, 1.715], [7.419, 10.239, 10.603], [1.461, 6.469, 4.427], [8.17, 10.449, 5.586], [4.194, 1.876, 3.802], [7.774, 7.59, 10.238], [3.445, 4.996, 5.294], [4.497, 2.874, 6.383], [3.433, 5.146, 10.401], [7.305, 10.58, 7.78], [11.46, 1.868, 5.913], [4.865, 3.224, 9.369], [10.001, 6.288, 5.467], [1.012, 4.193, 5.664], [0.666, 8.634, 4.869], [9.9, 11.514, 0.956], [4.435, 8.598, 1.062], [1.489, 9.795, 6.752], [11.587, 10.41, 10.928], [2.688, 7.45, 11.14], [1.878, 7.99, 1.869], [3.089, 4.463, 7.905], [6.527, 3.946, 4.821], [8.087, 5.312, 6.502], [11.51, 7.26, 0.206], [10.681, 3.587, 4.082], [3.15, 8.825, 8.094], [8.743, 3.218, 0.142], [6.309, 1.047, 9.589], [6.426, 2.902, 11.436], [11.367, 9.404, 1.676], [8.289, 11.261, 3.021], [2.145, 10.855, 9.437], [4.186, 1.423, 11.162], [0.866, 5.816, 10.042], [6.045, 0.813, 5.601], [7.623, 1.25, 0.947], [11.188, 6.937, 2.726], [9.937, 6.735, 9.806], [2.048, 4.253, 3.183], [2.155, 7.539, 6.395], [6.425, 6.648, 4.897], [8.225, 5.31, 10.698], [7.033, 8.996, 3.676], [0.286, 10.98, 5.113], [2.327, 2.831, 9.979]], "Si": [[8.817, 0.631, 1.868], [4.103, 4.431, 6.656], [10.9, 2.542, 2.86], [0.574, 0.888, 4.855], [0.269, 7.88, 1.648], [3.462, 10.325, 8.672], [1.489, 10.884, 10.914], [8.272, 9.985, 4.031], [6.653, 5.292, 5.754], [2.65, 1.94, 11.318], [3.401, 3.902, 9.382], [6.877, 7.379, 3.538], [10.532, 10.111, 0.485], [7.825, 8.842, 11.275], [5.449, 2.133, 10.408], [2.879, 8.507, 0.69], [1.987, 4.953, 4.627], [2.18, 5.932, 11.015], [1.592, 3.926, 1.672], [11.233, 3.458, 5.607], [11.107, 6.139, 10.768]], "Ti": [[4.833, 11.15, 5.905], [5.49, 2.422, 4.976], [9.902, 7.281, 3.917], [6.412, 10.932, 9.325]]}}, "structure_relaxed_by_dft": {"cubic_cell_side_angstrom": 11.733, "positions_angstrom": {"B": [[3.317, 0.97, 4.364], [1.44, 7.595, 5.245], [5.692, 8.174, 1.383], [9.19, 4.47, 11.423], [8.702, 6.584, 10.356], [7.705, 2.454, 0.277], [0.853, 9.911, 5.546], [2.307, 8.778, 7.099], [7.171, 10.308, 6.465], [9.433, 5.316, 6.167]], "O": [[9.672, 9.117, 4.023], [2.58, 2.839, 1.03], [10.15, 4.191, 6.533], [1.736, 5.291, 0.806], [3.968, 11.396, 7.57], [2.417, 10.007, 0.255], [6.819, 8.681, 0.798], [10.51, 4.849, 11.543], [0.088, 1.255, 3.375], [2.123, 1.359, 4.889], [5.832, 7.221, 2.365], [5.483, 5.316, 6.893], [1.647, 0.728, 11.53], [9.543, 1.95, 2.502], [9.401, 9.166, 0.15], [4.826, 10.193, 9.688], [3.713, 11.384, 4.535], [5.929, 9.83, 6.025], [8.419, 6.814, 3.172], [0.096, 3.313, 1.713], [7.509, 10.312, 10.606], [1.448, 6.505, 4.462], [8.18, 10.525, 5.578], [4.199, 1.908, 3.871], [7.845, 7.646, 10.375], [3.411, 5.003, 5.352], [4.501, 2.91, 6.452], [3.43, 5.168, 10.483], [7.28, 10.621, 7.782], [11.501, 1.888, 5.914], [4.894, 3.242, 9.463], [10.042, 6.351, 5.501], [0.962, 4.228, 5.684], [0.701, 8.711, 4.862], [10.015, 11.587, 0.968], [4.452, 8.635, 1.085], [1.61, 9.905, 6.692], [11.702, 10.467, 11.033], [2.696, 7.475, 11.255], [1.886, 8.04, 1.898], [3.123, 4.488, 7.988], [6.513, 3.975, 4.857], [8.101, 5.364, 6.483], [11.594, 7.323, 0.237], [10.745, 3.604, 4.068], [3.181, 8.891, 8.118], [8.826, 3.245, 0.178], [6.279, 1.006, 9.614], [6.53, 2.857, 11.456], [11.441, 9.46, 1.703], [8.366, 11.307, 3.007], [2.19, 10.871, 9.533], [4.232, 1.45, 11.268], [0.858, 5.854, 10.156], [6.036, 0.839, 5.672], [7.736, 1.23, 0.919], [11.262, 6.993, 2.755], [10.006, 6.779, 9.933], [2.033, 4.276, 3.214], [2.17, 7.607, 6.41], [6.442, 6.676, 4.865], [8.295, 5.36, 10.854], [7.1, 9.039, 3.675], [0.304, 11.068, 5.114], [2.364, 2.837, 10.074]], "Si": [[8.911, 0.611, 1.867], [4.104, 4.475, 6.71], [10.985, 2.548, 2.858], [0.572, 0.909, 4.878], [0.273, 7.936, 1.685], [3.512, 10.366, 8.753], [1.531, 10.934, 11.012], [8.333, 10.039, 4.032], [6.656, 5.34, 5.76], [2.687, 1.949, 11.418], [3.428, 3.919, 9.468], [6.942, 7.421, 3.525], [10.627, 10.174, 0.499], [7.888, 8.94, 11.355], [5.489, 2.121, 10.469], [2.897, 8.544, 0.718], [1.959, 4.981, 4.659], [2.186, 5.955, 11.116], [1.6, 3.941, 1.694], [11.267, 3.48, 5.605], [11.183, 6.189, 10.892]], "Ti": [[4.838, 11.247, 5.965], [5.487, 2.454, 5.046], [9.967, 7.333, 3.947], [6.438, 10.97, 9.356]]}}, "run_times": ["melt and quench on the learned potential PET-MAD-S 1.6, 6 runs (97 to 102 atoms): 3,377 to 8,002 s each on 4 vCPUs (AMD EPYC, Intel Xeon).", "r²SCAN+rVV10 relaxation in VASP, 6 runs (97 to 102 atoms): 286 to 1,701 s each on 16 vCPUs (AMD EPYC, Intel Xeon).", "r²SCAN response to a field in VASP, 4 runs (97 to 102 atoms): 1,452 to 1,757 s each on 16 vCPUs (AMD EPYC, Intel Xeon).", "r²SCAN response to a field in VASP (again, by damped steps, as the Born charges had missed their sum rule), with no result: 1,890 s on 16 vCPUs (AMD EPYC).", "r²SCAN+rVV10 elastic constants in VASP, 6 runs (97 to 102 atoms): 870 to 1,732 s each on 16 vCPUs (AMD EPYC, Intel Xeon).", "HSE06 levels in VASP, 4 runs (97 to 102 atoms): 116 to 154 s each on 16 vCPUs (AMD EPYC, Intel Xeon).", "r²SCAN optical spectrum in VASP, 4 runs (97 to 102 atoms): 466 to 735 s each on 16 vCPUs (AMD EPYC, Intel Xeon).", "r²SCAN response to a field in VASP (again, by damped steps, as the Born charges had missed their sum rule), 2 runs (100 to 102 atoms): 1,111 to 1,145 s each on 16 vCPUs (Intel Xeon).", "r²SCAN+rVV10 force constants in VASP, 3 runs (100 to 102 atoms): 518 to 911 s each on 16 vCPUs (AMD EPYC, Intel Xeon)."]}